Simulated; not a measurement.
{"formula": "Ba6Fe8S15", "space_group": "I4/m", "property": "relaxed structure and formation energy", "method": {"name": "r²SCAN", "program": "dft", "known_error": "On compounds other than oxides and halides in our tests, it missed measured formation enthalpies by 0.06 eV per atom and volumes by 1.6% on average. Its competing phases and elements may have used any of our builds. Put on one zero, their energies agreed within 0.13 meV per atom in nine of ten, but about one magnetic run in fifty ended in another state."}, "notes": ["The hull is built from a list of measured and predicted phases of these elements, in the same method. Most of those were relaxed by a learned potential and then loosely by DFT, which in a few left the potential's cell as it was.", "In our tests the cohesive energies of 22 transition metals missed by 0.4 eV per atom on average, and a compound carries its elements' errors in proportion.", "A label such as Ba1 counts that element's sites, in the structure's order.", "The formation energy is relative to bcc Ba, ferromagnetic bcc Fe and orthorhombic S₈.", "Our list of phases has no other structure of this formula, so none was compared.", "Its gap is called direct or indirect in the zone of the magnetic cell, which is twice as large as the crystal's primitive cell and folds its bands.", "r²SCAN's large moments can open a gap in a chalcogenide or pnictide of Fe, Co or Ni that is really a metal, as FeSe is, though a real gap may also be over twice as wide.", "r²SCAN can choose the wrong magnetic order, or give one to a crystal that really has none."], "values": {"formation_energy_eV_per_atom": -1.385, "energy_above_hull_meV_per_atom": 14, "cohesive_energy_eV_per_atom": 4.62, "band_gap_eV": 0.36, "gap_is_direct": false, "least_direct_gap_eV": 0.42, "density_g_per_cm3": 4.3, "volume_Å3_per_atom": 23.35, "magnetic_order": "antiferromagnetic", "kind_of_order_is_decided_in_this_method": true, "net_moment_μB_per_formula_unit": 0.0, "dimensions_of_bonding": 3, "is_polar": false, "nearest_neighbours_Å": {"Fe–S": 2.26, "Ba–S": 3.09}, "neighbours": {"Ba1": "9 S (1 at 3.09, 4 at 3.25 and 4 at 3.40 Å)", "Ba2": "9 S at 3.10 to 3.55 Å", "Fe": "4 S at 2.26 to 2.34 Å and 1 Fe at 2.63 Å [FeS₄ tetrahedron, angles 102 to 115°]", "S1": "6 Ba (2 at 3.09 and 4 at 3.25 Å)", "S2": "4 Fe at 2.34 Å and 2 Ba at 3.22 Å", "S3": "2 Fe at 2.26 Å (71° apart) and 3 Ba (1 at 3.10 and 2 at 3.25 Å)", "S4": "2 Fe at 2.29 and 2.31 Å (106° apart) and 4 Ba at 3.34 to 3.55 Å"}, "shortest_distances_of_other_pairs_Å": {"Ba–Fe": 3.85, "Ba–Ba": 3.97}, "lowest_mixture_of_other_formulas": [{"formula": "Ba7Fe6S14", "space_group": "C2/c", "share_of_atoms": 0.466, "formation_energy_eV_per_atom": -1.602, "structure_is_from": "the Materials Project"}, {"formula": "BaFe2S3", "space_group": "Amm2", "share_of_atoms": 0.414, "formation_energy_eV_per_atom": -1.238, "structure_is_from": "the Materials Project"}, {"formula": "BaFe2S4", "space_group": "I422", "share_of_atoms": 0.121, "formation_energy_eV_per_atom": -1.173, "structure_is_from": "the Materials Project"}], "energy_above_that_mixture_meV_per_atom": 14}, "measured": ["Measured at an unlisted temperature: a = 11.408 Å and c = 10.256 Å (Hong and Steinfink, Journal of Solid State Chemistry 5, 93, 1972; COD 1527525). The relaxed volume is 1.4% larger. In the measured cell, the relaxed fractional coordinates put every atom within 0.09 Å of its measured place. One Fe atom's nearest Fe in the measured crystal lies at 2.80 Å, and in the relaxed one those two lie 2.63 Å apart. Either the calculation or the measurement may be at fault, since published coordinates are often much less sure than the cell.", "Measured: volume 23.01 Å³/atom (diffraction)."], "structure": {"cell": {"a": 11.55, "c": 10.15}, "sites": [["Ba", "4e", 0, 0, 0.3044], ["Ba", "8h", 0.1266, 0.2516, 0], ["Fe", "16i", 0.0636, 0.3452, 0.3703], ["S", "2a", 0, 0, 0], ["S", "4c", 0, 0.5, 0], ["S", "8h", 0.3065, 0.6105, 0], ["S", "16i", 0.078, 0.7233, 0.2304]], "relaxed_in": "r²SCAN", "before_relaxation": {"source": "a measured one from the Crystallography Open Database", "space_group": "I4/m", "cell": {"a": 11.408, "c": 10.256}, "sites": [["Ba", "4e", 0, 0, 0.3044], ["Ba", "8h", 0.1304, 0.2484, 0], ["Fe", "16i", 0.0616, 0.3463, 0.3635], ["S", "2a", 0, 0, 0], ["S", "4c", 0, 0.5, 0], ["S", "8h", 0.3035, 0.6049, 0], ["S", "16i", 0.079, 0.73, 0.2266]]}}, "notes_on_the_results": {"notes": ["DFT reaches this structure both by itself and after a learned potential has taken the relaxation's first steps. No distortion of lower symmetry was looked for, except any that an order of spins or orbitals brings, so the crystal may be unstable against one.", "Through its 9 S, Ba1 shares faces with 5 Ba, edges with 4 Ba and 4 Fe, and corners with 1 Ba and 8 Fe. Through its 9 S, Ba2 shares faces with 4 Ba, edges with 4 Ba and 8 Fe, and corners with 6 Ba and 2 Fe. Through its 4 S, Fe shares edges with 5 Ba and 1 Fe, and corners with 3 Ba and 4 Fe (Fe–S–Fe 106 to 180°).", "The relaxed crystal is itself among the listed phases, one from the Materials Project, and the Materials Project or the COD lists a sample in its space group."]}, "run_times": {"relaxation_and_ground_state": ["The learned potential PET-OMat, first guess at the structure, which DFT may not use (29 atoms): 10 s on 4 vCPUs (Intel Xeon).", "r²SCAN single point, 32 runs (spin-polarised): from 7 s to 75 s (both of those: 29 atoms, 3×3×3 k-mesh, light settings) on 16 vCPUs, summing to 18 min.", "r²SCAN single point (29 atoms, 3×3×3 k-mesh, light settings): 11 s on 4 vCPUs (AMD EPYC).", "r²SCAN relaxation, 4 runs (spin-polarised): from 15 s (29 atoms, 3×3×3 k-mesh, 5 steps) to 50 s (29 atoms, 3×3×3 k-mesh, 7 steps) on 16 vCPUs (AMD EPYC), summing to 2.5 min.", "r²SCAN single point, 2 runs (spin-polarised, light settings): 44 s (29 atoms, 3×3×3 k-mesh) and 86 s (58 atoms, 16 k-points) on 16 vCPUs (AMD EPYC).", "r²SCAN single point with band energies, 3 runs (58 atoms, 36 k-points, spin-polarised): from 58 s (bands at 13 k-points) to 1.7 min (bands at 31 k-points) on 16 vCPUs (AMD EPYC), summing to 4.4 min.", "Together these used 7.2 vCPU-hours."]}}